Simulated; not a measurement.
{"formula": "CsPaSe2", "space_group": "P2_1/m", "property": "orbital make-up of the electronic states", "method": {"name": "r²SCAN+rVV10, with Löwdin's projections of the states", "program": "our DFT code", "known_error": "In our tests on 61 crystals, our DFT code and VASP agreed within 0.05 eV on a centre and 1 point on a share nine times in ten, but another choice of orbitals often changes a share by 10 to 60% of itself, and typically moves a centre by 0.1 eV, or by 0.3 for an early metal's d and 0.7 for a metal's p."}, "notes": ["Our DFT code projects the states on free atoms' orbitals, made orthogonal by Löwdin's method, and our own script averages over energy, so counts and shares are approximate.", "A shell's centre is the mean energy of the middle 80% of its filled states, over all its element's atoms, and its marks are the means around their 10% and 90% points. Its count includes its share of the bonds, so a formally empty shell has one too.", "Energies are from the Fermi level, and states are counted down to −12 eV, or −17 for Cs 5p, Pa 6d and Se 4p. A shell may have gaps between its marks, so its centre is a mean and needn't be a level. Weight in a distant band can pull a mark far out, and the centre too.", "In reality the 5f states of Pa are much changed by spin–orbit coupling and by correlation, which are left out, so their figures are only a rough guide.", "Densities of states are of both spins, and are converged to about 5%, except beside narrow peaks and in dips. Those at the Fermi level are averaged over about 0.1 eV, so beside a steep edge they take in its tail.", "The empty d shell of Cs isn't projected on, though those of Ca, Sr and Ba are. So the other atoms' figures take in part of that weight, and can read up to about a fifth higher than they would beside one of those three.", "The rest of the states lies in shells that aren't named, such as most elements' outer s, or in no orbital, as between the atoms. Most metals' empty p shells aren't projected on, so their neighbours' counts and shares take in part of that weight.", "The d shell of Pa is wide enough to take in part of the neighbours' states, so its weight in the filled states and at the Fermi level can be too high.", "These states are calculated without spin–orbit coupling, which would split Cs 5p and Se 4p.", "The remaining notes are on the crystal's structure and ground state.", "Few compounds of Pa have been made, so a missing competing phase is likelier than usual.", "A partly filled 5f shell has several states in r²SCAN, and a calculation can end in one that is up to 0.1 eV per atom above the lowest, with another gap and another ranking of the magnetic orders. An order of the 5f electrons can distort a crystal far more here than it really does: in our tests it strained a cubic one by 3.5%.", "r²SCAN puts the filled 5f levels of protactinium too high and the empty ones too low, which can close a gap, and then makes its magnetic order unreliable.", "r²SCAN+rVV10 can give a metal moments that are too large, or that the real one lacks, and can choose the wrong order."], "caution": "The crystal's structure or ground state is in some doubt; see the notes after the results.", "values": {"filled_shells": {"Cs 5p": {"electrons_per_atom": 5.9, "centre_eV": -10.81, "lower_mark_eV": -11.4, "upper_mark_eV": -10.5}, "Pa 6d": {"electrons_per_atom": 2.5, "centre_eV": null, "lower_mark_eV": null, "upper_mark_eV": -0.7}, "Pa 5f": {"electrons_per_atom": 1.8, "centre_eV": -1.19, "lower_mark_eV": -3.6, "upper_mark_eV": -0.2}, "Se 4p": {"electrons_per_atom": 4.6, "centre_eV": -3.78, "lower_mark_eV": -4.9, "upper_mark_eV": -2.9}}, "states_at_the_fermi_level_per_eV_per_atom": 0.5, "mean_states_per_eV_per_atom_in_ranges_from_the_fermi_level": {"−1.5 to 0 eV": 0.34, "−0.3 to 0 eV": 0.23, "0 to 0.3 eV": 0.85, "0 to 1.5 eV": 1.95}, "shares_at_the_fermi_level_percent": {"Pa 5f": 77, "Pa 6d": 16, "Se 4p": 3, "the rest": 5}, "states_at_the_fermi_level_per_eV_per_atom_of_its_element": {"Pa 6d": 0.31, "Pa 5f": 1.52, "Se 4p": 0.028}}, "structure": {"cell": {"a": 7.127, "b": 4.095, "c": 8.803, "beta": 90.4}, "sites": [["Cs", "2e", 0.2346, 0.25, 0.4903], ["Pa", "2e", 0.2783, 0.25, 0.9956], ["Se", "2e", 0.5874, 0.25, 0.2159], ["Se", "2e", 0.9187, 0.25, 0.8233]], "relaxed_in": "r²SCAN+rVV10", "starting_structure": "a calculated one, made by putting other elements into a structure from the Materials Project or the Crystallography Open Database and relaxing it with the learned potential PET-OMat"}, "ground_state": {"method": "r²SCAN+rVV10", "program": "our DFT code", "energy_above_hull_meV_per_atom": 55, "magnetic_order": "ferromagnetic", "kind_of_order_is_decided_in_this_method": false}, "notes_on_the_results": {"notes": ["Part of Pa 6d lies far down, among the s bands, which pull its lower mark down to −12.2 eV, and can pull its centre too, which comes out at −4.23 eV, so neither is given as a value.", "Within 1.5 eV of the Fermi level the density of states, per eV and atom and averaged over about 0.1 eV, is highest (3.46) at +1.40 eV. Unaveraged, it is under 0.002, as in a gap or a very light band, from about −2.54 to −1.04 eV.", "The remaining notes are on the crystal's structure and ground state.", "The crystal's relaxation began in space group P-3m1 with 4 atoms in the primitive cell, and didn't keep that symmetry.", "The ground state's moments on protactinium are the spins alone, without the orbital moments that spin–orbit coupling brings. The real moments on protactinium, and their order, may be quite different, or they may vanish.", "The magnetic order is undecided, since an order that lay near or below parallel spins in rougher runs has no final run on this structure."]}, "run_times": {"this_property": ["Our DFT code, r²SCAN+rVV10 single point with density of states (16 atoms, 108 k-points, 640-point k-mesh for the density of states, spin-polarised): 5.0 min on 16 vCPUs (Intel Xeon)."]}}